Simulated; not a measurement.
{"formula": "Mg3PdIn2", "space_group": "Cmmm", "property": "Bader charges", "method": {"name": "r²SCAN, with Bader's analysis of the density", "program": "our DFT code", "known_error": "In our tests on over 100 crystals, our DFT code's and VASP's mean charges of an element differed by 0.01 e in the median, and by about 0.3 e at most, in perchlorates, where our DFT code's match a calculation with all the electrons."}, "notes": ["Sites are numbered by element in the order of the structure's list, and are given only where an element's atoms differ by 0.05 e or more.", "A Bader charge is not an oxidation state: in a salt it's usually smaller, and in an alloy it also counts how the atoms share the space.", "Our own script averages the atoms' charges, and gives any maximum of the density on a bond between two like atoms of a non-metal or metalloid to those atoms.", "Electrons between the atoms, as in an electride, count as an atom's unless the density has a maximum there."], "structure": {"cell": {"a": 4.596, "b": 13.839, "c": 7.605}, "sites": [["Mg", "4k", 0, 0, 0.2368], ["Mg", "8n", 0, 0.3223, 0.2053], ["Pd", "4i", 0, 0.1531, 0], ["In", "2b", 0.5, 0, 0], ["In", "2c", 0.5, 0, 0.5], ["In", "4j", 0, 0.1686, 0.5]], "relaxed_in": "r²SCAN", "starting_structure": "a calculated one from the Alexandria database"}, "values": {"mean_charges_e": {"Mg": 1.53, "Pd": -2.26, "In": -1.17}, "charges_of_unlike_sites_e": {"In1": -1.3, "In2": -1.12, "In3": -1.13}, "mean_basin_volumes_Å3": {"Mg": 6.7, "Pd": 33.2, "In": 33.8}}, "ground_state": {"method": "r²SCAN", "program": "our DFT code", "energy_above_hull_meV_per_atom": 38, "magnetic_order": "none"}, "notes_on_the_results": {"notes": ["The remaining notes are on the crystal's structure and ground state.", "The crystal's relaxation began in space group C2/m with 12 atoms in the primitive cell, and ended within 0.03 Å of the higher symmetry of space group Cmmm."]}, "run_times": {"this_property": ["Our DFT code, r²SCAN single point with Bader charges (12 atoms, 384 k-points): 17 s on 16 vCPUs (AMD EPYC)."]}}